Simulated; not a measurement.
{"material": "amorphous Si₈₉Zr₁₁ oxynitride with 76% N", "nominal_atomic_percent": {"N": 44.97, "O": 14.2, "Si": 36.34, "Zr": 4.49}, "how_its_cells_were_made": "The learned potential PET-MAD-S 1.6 cooled 6 melts of about 98 atoms (starting temperature 3500 to 4000 K) at 76 to 89 K/ps, with its pressure corrected to DFT's, to 45% of their starting temperature, and then to 300 K in a few ps. VASP, in r²SCAN+rVV10 without spin, then relaxed each glass's atoms and volume at 0 K. Springs kept the hot anions from pairing. So fast a quench leaves more disorder than a real glass has, and the composition may really crystallise or unmix.", "cell": "Number 6 of 6. One cell's values scatter about the glass's.", "atoms_in_the_cell": {"N": 44, "O": 14, "Si": 36, "Zr": 4}, "structure": {"method": "A learned potential's quench, last relaxed in r²SCAN+rVV10 by our DFT code.", "cubic_cell_side_angstrom": 10.581, "positions_angstrom": {"N": [[9.06, 9.76, 4.8], [3.47, 7.52, 0.06], [3.43, 6.95, 6.22], [10.27, 9.47, 7.41], [6.93, 3.1, 6.34], [9.24, 7.26, 1.32], [2.79, 1.47, 2.54], [1.0, 8.69, 5.19], [6.3, 10.54, 10.49], [9.01, 2.28, 7.89], [5.6, 3.49, 8.62], [4.78, 10.3, 1.8], [2.15, 0.28, 6.69], [8.88, 4.57, 2.25], [7.9, 5.12, 7.91], [2.29, 8.58, 8.26], [3.01, 2.47, 8.3], [9.38, 7.08, 6.19], [6.31, 0.8, 7.78], [0.85, 0.68, 4.24], [8.87, 4.35, 5.33], [6.55, 2.14, 1.51], [9.81, 10.07, 2.17], [1.13, 5.32, 5.48], [2.36, 2.65, 5.36], [7.33, 9.58, 2.28], [10.27, 5.22, 10.37], [7.53, 4.52, 0.03], [6.37, 9.76, 5.02], [7.38, 9.18, 7.91], [8.78, 10.57, 9.56], [4.64, 9.36, 6.63], [9.42, 2.41, 0.15], [0.76, 0.74, 9.08], [1.01, 7.68, 0.03], [6.89, 3.82, 3.69], [2.28, 5.57, 9.09], [9.21, 7.53, 9.1], [2.47, 6.69, 2.48], [3.83, 4.09, 1.41], [9.04, 1.82, 3.29], [3.56, 5.17, 4.23], [8.12, 7.58, 3.47], [3.34, 9.93, 4.24]], "O": [[1.95, 2.8, 0.14], [2.24, 9.34, 1.84], [1.43, 3.57, 3.34], [5.39, 5.62, 9.81], [10.29, 6.25, 3.76], [4.15, 1.85, 0.22], [6.1, 7.93, 0.4], [4.58, 1.94, 6.34], [4.89, 7.68, 4.26], [10.46, 5.51, 7.76], [5.26, 5.93, 2.26], [4.87, 7.64, 8.49], [0.64, 3.32, 8.72], [5.98, 5.65, 5.6]], "Si": [[7.12, 10.57, 9.01], [3.0, 1.82, 6.72], [9.66, 1.51, 9.21], [10.07, 6.94, 10.49], [1.78, 2.03, 3.84], [3.09, 2.57, 1.3], [6.06, 9.36, 1.17], [2.21, 7.29, 9.45], [10.0, 8.72, 5.86], [5.8, 2.35, 7.34], [1.64, 2.16, 9.22], [3.71, 5.49, 2.47], [0.71, 4.89, 9.01], [3.28, 10.37, 2.56], [8.57, 3.42, 3.6], [6.89, 4.35, 5.24], [4.73, 9.19, 4.94], [9.85, 0.32, 3.69], [9.01, 6.3, 2.72], [5.44, 1.1, 0.87], [4.99, 7.22, 10.04], [6.26, 9.93, 6.8], [2.15, 4.22, 4.75], [9.08, 6.39, 7.8], [8.42, 3.54, 7.07], [7.6, 9.09, 4.09], [9.12, 4.1, 0.46], [8.83, 8.69, 2.12], [1.84, 10.16, 5.13], [6.74, 4.69, 9.14], [3.75, 8.15, 7.39], [9.01, 9.15, 8.51], [10.05, 5.69, 5.32], [2.27, 7.83, 1.24], [1.25, 10.04, 7.94], [4.57, 6.3, 5.15]], "Zr": [[1.95, 7.0, 4.54], [3.79, 4.02, 9.54], [8.38, 1.03, 1.35], [6.31, 4.24, 1.75]]}}, "density": {"method": "The volume that VASP's r²SCAN+rVV10 gave after the learned potential's quench.", "known_error": "It was 4% from the measured density (root mean square) in 45 oxide glasses and dense films.", "g_per_cm3": 3.11}, "thermal_conductivity": {"method": "Calculated by the harmonic theory of Allen and Feldman, in r²SCAN+rVV10 without spin, by our plane-wave PAW DFT code. That relaxed the cell's atoms again at its volume, to 0.003 eV/Å, and found its force constants by perturbation theory, at 500 eV and Γ. They were interpolated to 4×4×4 wavevectors, with the long-ranged forces of the Born charges. A mode's diffusivity sums its couplings to the others by the heat flux, and we gave that sum's delta function a Gaussian's standard deviation of 1.7 meV, which is four spacings of the lower half of the modes. The modes have Bose–Einstein statistics, and the structure is frozen at every temperature. Anharmonicity, the long free paths of sound waves, any electrons' heat and a film's interfaces are left out.", "known_error": "It usually reads low, and it failed its check on films. For about 55 bulk oxide glasses at room temperature, it gave a median 0.8 of the measured value, and 0.65 to 1.1 for eight in ten. About a quarter of those were measured as diffusivities, which we multiplied by our own heat capacities. For 19 oxide and nitride films the median was 0.8 too, but that range was 0.5 to 1.6, and it predicted the changes between one laboratory's films no better than assuming none. In–Zn and In–Ga–Zn oxides read 0.45 to 0.75, and no oxide of Hf or Zr could be checked. Other temperatures are nearly unchecked, and the cold values can be much lower still, as Si₃N₄'s was at 100 K.", "cautions": ["Some of these results are doubtful; see the notes after them."], "at_300_k_w_per_m_k": 1.11, "along_x_y_and_z_at_300_k_w_per_m_k": [1.07, 1.17, 1.1], "by_temperature_w_per_m_k": {"100 K": 0.43, "150 K": 0.673, "200 K": 0.862, "250 K": 1.0, "300 K": 1.11, "400 K": 1.26, "500 K": 1.35, "600 K": 1.41}, "notes_on_the_results": {"cautions": ["In this cell, halving or doubling the Gaussian changes the value at 100 K by 12%."]}}, "dielectric_response": {"method": "Perturbation theory in r²SCAN+rVV10 by our DFT code, on a shifted 2×2×2 mesh, with the ions' part from the harmonic modes at Γ. One soft mode can dominate that part in a cell.", "known_error": "These weren't themselves checked against measurements. In 356 oxide cells both constants were a median 2% above those of a method in VASP, whose static constant erred by about 25% against measured oxides. That one was 1.6 to 1.8 times too high for five of nine films with much La or Zr, and only 0.4 to 0.6 of the four highest measured constants, those of Nb₂O₅, SrTa₂O₆, LaLuO₃ and a bismuth borate.", "electronic_dielectric_constant": 3.88, "static_dielectric_constant": 8.5, "mean_born_charges_e": {"N": -2.43, "O": -2.0, "Si": 3.27, "Zr": 4.32}}, "run_times": ["r²SCAN+rVV10 relaxation, perturbation theory with a field and Allen–Feldman sums in our DFT code (98 atoms): 390 s on 16 vCPUs (AMD EPYC)."]}